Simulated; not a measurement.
{"formula": "C15H12Cl2N2O3", "space_group": "Cc", "property": "Bader charges", "method": {"name": "r²SCAN+rVV10, with Bader's analysis of the density", "program": "our DFT code", "known_error": "In our tests on over 100 crystals, our DFT code's and VASP's mean charges of an element differed by 0.01 e in the median, and by about 0.3 e at most, in perchlorates, where our DFT code's match a calculation with all the electrons."}, "notes": ["Sites are numbered by element in the order of the structure's list, and are given only where an element's atoms differ by 0.05 e or more.", "A Bader charge is not an oxidation state: in a salt it's usually smaller, and in an alloy it also counts how the atoms share the space.", "Our own script averages the atoms' charges, and gives any maximum of the density on a bond between two like atoms of a non-metal or metalloid to those atoms.", "The remaining notes are on the crystal's structure and ground state.", "In a crystal of molecules, the gap in r²SCAN+rVV10 was typically 35 to 45% narrower than by G₀W₀ in our tests."], "structure": {"cell": {"a": 10.325, "b": 12.654, "c": 10.682, "beta": 95.04}, "sites": [["C", "4a", 0, 0.0188, 0], ["C", "4a", 0.0087, 0.1034, 0.0829], ["C", "4a", 0.0272, 0.276, 0.2469], ["C", "4a", 0.1482, 0.3612, 0.7936], ["C", "4a", 0.1585, 0.2713, 0.7212], ["C", "4a", 0.1912, 0.3575, 0.9208], ["C", "4a", 0.2117, 0.1773, 0.7721], ["C", "4a", 0.2451, 0.2667, 0.9749], ["C", "4a", 0.2553, 0.1758, 0.9016], ["C", "4a", 0.3049, 0.0795, 0.9609], ["C", "4a", 0.3581, 0.1812, 0.3642], ["C", "4a", 0.3989, 0.3697, 0.339], ["C", "4a", 0.4047, 0.2828, 0.4203], ["C", "4a", 0.444, 0.4682, 0.3779], ["C", "4a", 0.4593, 0.298, 0.545], ["H", "4a", 0.0217, 0.3538, 0.2897], ["H", "4a", 0.0388, 0.057, 0.5321], ["H", "4a", 0.0573, 0.0929, 0.1758], ["H", "4a", 0.1285, 0.2527, 0.2431], ["H", "4a", 0.1044, 0.4321, 0.7521], ["H", "4a", 0.2552, 0.0333, 0.7557], ["H", "4a", 0.2773, 0.2629, 0.074], ["H", "4a", 0.3322, 0.0799, 0.062], ["H", "4a", 0.3579, 0.3574, 0.2433], ["H", "4a", 0.3734, 0.104, 0.5369], ["H", "4a", 0.4347, 0.4659, 0.8133], ["H", "4a", 0.4763, 0.2814, 0.8014], ["O", "4a", 0.2189, 0.0925, 0.6986], ["O", "4a", 0.3262, 0.1719, 0.2507], ["O", "4a", 0.4637, 0.2135, 0.6232], ["N", "4a", 0.3111, 0.0037, 0.3917], ["N", "4a", 0.3514, 0.0961, 0.4426], ["Cl", "4a", 0.0985, 0.2722, 0.5649], ["Cl", "4a", 0.1703, 0.4686, 0.0124]], "relaxed_in": "r²SCAN+rVV10", "starting_structure": "a measured one from the Crystallography Open Database"}, "values": {"mean_charges_e": {"C": 0.26, "H": 0.16, "O": -1.21, "N": -0.84, "Cl": -0.24}, "charges_of_unlike_sites_e": {"C1": -0.03, "C2": -0.02, "C3": 0.43, "C4": 0.05, "C5": 0.08, "C6": 0.06, "C7": 0.66, "C8": 0.01, "C9": 0.01, "C10": 0.64, "C11": 1.47, "C12": -0.03, "C13": -0.01, "C14": -0.01, "C15": 0.52, "H1": 0.05, "H2": 0.09, "H3": 0.07, "H4": 0.08, "H5": 0.09, "H6": 0.64, "H7": 0.12, "H8": 0.12, "H9": 0.08, "H10": 0.5, "H11": 0.04, "H12": 0.04, "O1": -1.21, "O2": -1.24, "O3": -1.17}, "mean_basin_volumes_Å3": {"C": 9.6, "H": 5.7, "O": 15.0, "N": 12.9, "Cl": 30.2}}, "ground_state": {"method": "r²SCAN+rVV10", "program": "our DFT code", "energy_above_hull_meV_per_atom": 321, "magnetic_order": "none"}, "notes_on_the_results": {"notes": ["The remaining notes are on the crystal's structure and ground state.", "Its volume ends 7% smaller than in the measured structure from which it began. The calculation leaves out thermal and zero-point expansion."]}, "run_times": {"this_property": ["Our DFT code, r²SCAN+rVV10 single point with Bader charges (68 atoms, 63 k-points): 37 s on 16 vCPUs (AMD EPYC)."]}}